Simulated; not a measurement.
{"formula": "Sc2CuGe2", "space_group": "P4/mbm", "property": "electric field gradients and quadrupole couplings", "method": {"name": "r²SCAN", "program": "dft", "known_error": "In our tests on 74 crystals, 83 quadrupole couplings of various elements lay typically 10% from the measured ones, and within 25% four times in five, though small ones can be far off."}, "notes": ["The gradients are for atoms at rest. Vzz is the tensor's principal value of largest size. A coupling is the size of eQVzz/h, for the isotope's tabulated quadrupole moment Q (Stone, IAEA, INDC(NDS)-0833, 2021)."], "caution": "Some of these results are doubtful; see the notes after them.", "structure": {"cell": {"a": 6.543, "c": 4.086}, "sites": [["Sc", "4g", 0.1722, 0.6722, 0], ["Cu", "2b", 0, 0, 0.5], ["Ge", "4h", 0.3649, 0.8649, 0.5]], "relaxed_in": "r²SCAN", "starting_structure": "a calculated one from the Alexandria database"}, "values": {"sites": {"Sc": {"Vzz_1e21_V_per_m2": -2.01, "asymmetry": 0.66, "isotope": "45Sc", "quadrupole_coupling_size_MHz": 10.7, "highest_NQR_line_MHz": 2.19}, "Cu": {"Vzz_1e21_V_per_m2": -1.44, "asymmetry": 0.0, "Vzz_axis": "along c", "isotope": "63Cu", "quadrupole_coupling_size_MHz": 7.64, "highest_NQR_line_MHz": 3.82}, "Ge": {"Vzz_1e21_V_per_m2": -10.7, "asymmetry": 0.24, "isotope": "73Ge", "quadrupole_coupling_size_MHz": 50.6, "highest_NQR_line_MHz": 8.4}}}, "ground_state": {"method": "r²SCAN", "program": "dft", "energy_above_hull_meV_per_atom": 93, "magnetic_order": "none"}, "notes_on_the_results": {"notes": ["By Löwdin's projections, Cu's d orbitals hold 9.69 electrons, and dxy + dx²−y² − (dxz + dyz)/2 − dz² is −0.07, with z along the axis of Vzz. These counts move charge from anions to cations, so they compare only between sites with like neighbours, and to about 0.03 electron. A positive imbalance makes Vzz more positive, but uneven p orbitals, which aren't counted, often outweigh it.", "At Sc and Ge, a coarser mesh of k-points may change the gradient by up to a quarter, or by 0.04 × 10²¹ V/m² where it is small."]}, "run_times": {"this_property": ["r²SCAN single point with electric field gradients (10 atoms, 2,268 k-points): 24 s on 16 vCPUs (Intel Xeon).", "r²SCAN single point with electric field gradients (10 atoms, 1,078 k-points): 50 s on 4 vCPUs (Intel Xeon).", "r²SCAN single point (10 atoms, 504 k-points): 43 s on 4 vCPUs (Intel Xeon).", "Together these used 13 vCPU-minutes."]}}